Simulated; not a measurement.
{"formula": "Mg2AgAl2", "space_group": "C2/m", "property": "orbital make-up of the electronic states", "method": {"name": "r²SCAN, with Löwdin's projections of the states", "program": "our DFT code", "known_error": "In our tests on 61 crystals, our DFT code and VASP agreed within 0.05 eV on a centre and 1 point on a share nine times in ten, but another choice of orbitals often changes a share by 10 to 60% of itself, and typically moves a centre by 0.1 eV, or by 0.3 for an early metal's d and 0.7 for a metal's p."}, "notes": ["Our DFT code projects the states on free atoms' orbitals, made orthogonal by Löwdin's method, and our own script averages over energy, so counts and shares are approximate.", "A shell's centre is the mean energy of the middle 80% of its filled states, over all its element's atoms, and its marks are the means around their 10% and 90% points. Its count includes its share of the bonds, so a formally empty shell has one too.", "Energies are from the Fermi level, and states are counted down to −12 eV, or −17 for Al 3p. A shell may have gaps between its marks, so its centre is a mean and needn't be a level. Weight in a distant band can pull a mark far out, and the centre too.", "Densities of states are of both spins, and are converged to about 5%, except beside narrow peaks and in dips. Those at the Fermi level are averaged over about 0.1 eV, so beside a steep edge they take in its tail."], "caution": "Some of these results are doubtful; see the notes after them.", "structure": {"cell": {"a": 12.871, "b": 4.728, "c": 3.089, "beta": 100.42}, "sites": [["Mg", "4i", 0.3896, 0, 0.1399], ["Ag", "2a", 0, 0, 0], ["Al", "4i", 0.1926, 0, 0.4563]], "relaxed_in": "r²SCAN", "starting_structure": "a calculated one from the Alexandria database"}, "values": {"filled_shells": {"Ag 4d": {"electrons_per_atom": 9.8, "centre_eV": -5.69, "lower_mark_eV": -6.3, "upper_mark_eV": -4.8}, "Al 3p": {"electrons_per_atom": 2.8, "centre_eV": -3.4, "lower_mark_eV": -7.0, "upper_mark_eV": -0.7}}, "states_at_the_fermi_level_per_eV_per_atom": 0.3, "mean_states_per_eV_per_atom_in_ranges_from_the_fermi_level": {"−1.5 to 0 eV": 0.32, "−0.3 to 0 eV": 0.31, "0 to 0.3 eV": 0.3, "0 to 1.5 eV": 0.35}, "shares_at_the_fermi_level_percent": {"Al 3p": 47, "Ag 4d": 3, "the rest": 50}, "states_at_the_fermi_level_per_eV_per_atom_of_its_element": {"Ag 4d": 0.045, "Al 3p": 0.35}}, "ground_state": {"method": "r²SCAN", "program": "our DFT code", "energy_above_hull_meV_per_atom": 86, "magnetic_order": "none"}, "notes_on_the_results": {"notes": ["Within 1.5 eV of the Fermi level the density of states, per eV and atom and averaged over about 0.1 eV, is highest (0.42) at +1.45 eV. Within 1.5 eV of the Fermi level it is lowest (0.29) at +0.15 eV.", "The rest of the states lies in shells that aren't named, such as most elements' outer s, or in no orbital, as between the atoms. At the Fermi level it is so large that the named shells are a poor description. Most metals' empty p shells aren't projected on, so their neighbours' counts and shares take in part of that weight.", "The remaining notes are on the crystal's structure and ground state.", "The crystal's relaxation began in space group P-1 with 10 atoms in the primitive cell, and ended within 0.03 Å of the higher symmetry of space group C2/m."]}, "run_times": {"this_property": ["Our DFT code, r²SCAN single point with density of states (5 atoms, 768 k-points, 4,950-point k-mesh for the density of states): 58 s on 16 vCPUs (Intel Xeon)."]}}